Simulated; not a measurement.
{"formula": "LiUO2(AsO4)", "space_group": "P-1", "property": "band gap", "method": {"name": "HSE06, without phonons or spin–orbit coupling, but for the values that name the coupling", "program": "dft"}, "notes": ["The change that spin–orbit coupling makes to the gap is from HSE06 made self-consistent with it.", "Coordinates of k are in the reciprocal axes of the conventional cell."], "structure": {"cell": {"a": 5.044, "b": 5.338, "c": 10.11, "alpha": 89.42, "beta": 97.24, "gamma": 104.84}, "sites": [["Li", "2i", 0.0464, 0.4383, 0.7708], ["U", "1a", 0, 0, 0], ["U", "1h", 0.5, 0.5, 0.5], ["As", "2i", 0.4141, 0.0161, 0.7418], ["O", "2i", 0.1803, 0.4964, 0.3972], ["O", "2i", 0.189, 0.8284, 0.8364], ["O", "2i", 0.2302, 0.308, 0.9747], ["O", "2i", 0.2755, 0.8594, 0.1661], ["O", "2i", 0.286, 0.257, 0.6729], ["O", "2i", 0.4587, 0.8285, 0.6195]], "relaxed_in": "r²SCAN", "starting_structure": "a calculated one from the Materials Project"}, "values": {"band_gap_eV": 4.59, "gap_type": "indirect, but nearly direct", "valence_top_at": "zone-boundary point k = (0.5, −0.5, 0)", "conduction_bottom_at": "zone-boundary point k = (0, 0.5, −0.5)", "least_direct_gap_eV": 4.6, "least_direct_gap_at": "zone-boundary point k = (0.5, −0.5, 0)", "band_gap_with_spin_orbit_eV": 4.33, "gap_type_with_spin_orbit": "indirect", "least_direct_gap_with_spin_orbit_eV": 4.36}, "ground_state": {"method": "r²SCAN", "program": "dft", "energy_above_hull_meV_per_atom": 0, "band_gap_eV": 2.66, "band_gap_with_spin_orbit_eV": 2.43, "magnetic_order": "none"}, "notes_on_the_results": {"notes": ["A uranyl group also absorbs light from about 2.5 eV (Skrodzki et al., 2018, Sci. Rep. 8, 11629), by an excitation within the group, which a band gap leaves out."]}, "run_times": {"this_property": ["HSE06 single point with band energies, 2 runs (18 atoms): 67 s (18 k-points, bands at 2 k-points) and 3.0 min (40 k-points, bands at 4 k-points) on 16 vCPUs (AMD EPYC).", "HSE06+SOC single point with band energies (18 atoms, 18 k-points, bands at 2 k-points): 9.7 min on 16 vCPUs (AMD EPYC).", "Together these used 3.7 vCPU-hours."]}}